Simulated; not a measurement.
{"material": "KNb₀.₂₅Sb₀.₇₅O₃/K₀.₅Ag₀.₅NbO₃ on KNb₀.₂₅Sb₀.₇₅O₃(001)", "family": "junctions of perovskite oxides", "design": {"substrate": "KNb0.25Sb0.75O3", "face": "001", "first": "KNb0.25Sb0.75O3", "second": "K0.5Ag0.5NbO3"}, "junction": "KNb₀.₂₅Sb₀.₇₅O₃/K₀.₅Ag₀.₅NbO₃ on KNb₀.₂₅Sb₀.₇₅O₃(001)", "structure": "perovskite", "substrate": "KNb₀.₂₅Sb₀.₇₅O₃", "face": "(001)", "method": {"program": "dft", "version": "0.2.0 for most permittivities and relaxations of superlattices", "settings": "PAW at 520 eV. Each layer is relaxed in r²SCAN as a strained bulk crystal. Its band edges are those of a dielectric-dependent hybrid, which is PBE0 with its share of exact exchange set once to the inverse of the layer's electronic permittivity in r²SCAN. r²SCAN adds the shifts from a finer k-mesh and from spin–orbit coupling. The potentials at the atoms of an r²SCAN superlattice line up the two layers, whose middles are held while the interfaces relax, and the barriers are the mean of its two interfaces'."}, "check_against_measurements": {"summary": "The barrier for holes was compared with five measured junctions (Schafranek et al., 2011; Treske et al., 2015; Baniecki et al., 2017; Kim et al., 2019; Hoffmann et al., 2026), which are too few for a verdict. Two of the five are photoemission values that their authors think 0.3 and 0.4 eV too small, and two more junctions were left out since laboratories disagree. Its mean error was 0.58 eV in a value, more than the measured values' mean size of 0.34 eV, and 0.43 eV in a change between two junctions, which beats predicting no change (0.73 eV) only through one of the five. Two barriers calculated as 1.1 eV were measured as 0.16 and 0.30 eV, and one calculated as −0.54 eV as 0.15 eV. HSE06, which hadn't been chosen beforehand, did better on the same five, with 0.37 eV in a value and 0.16 eV in a change. The barrier for electrons did worse than predicting no change, with a mean error of 1.2 eV on six junctions, whose values were derived from valence offsets and gaps, or from tunnelling fits that their authors call underestimates (Kim et al., 2017 and 2019; Cho et al., 2021). Alloys and the gaps are unchecked.", "properties": {"barrier for holes": {"bar": "missed, with too few cases, an error in a change of 0.43 eV, against a bar of 0.35 and 0.73 for predicting no change, and an error in a value of 0.58 eV, against a bar of 0.17", "least_change_taken_as_resolved": "0.75 eV"}}, "failed": {"barrier for electrons": "an error in a change of 0.83 eV, against a bar of 0.13 and 0.27 for predicting no change"}}, "warnings": "An alloy is one small ordered cell, the interfaces are undoped, and the atoms don't vibrate. Whether a layer could be grown, or would relax its strain, separate or take another structure, is untested. Each bulk layer keeps a centre of inversion, so a ferroelectric is calculated unpolarised. The superlattice's free planes can polarise. In five junctions with a titanate, barring their moves in the plane changed the r²SCAN line-up by up to 0.05 eV. Relaxed in the DFT code's r²SCAN, eleven alloys' lattice constants lay from 0.1% below to 0.8% above the interpolated ones, so an alloy's strains can be out by that much. Two B cations in equal amounts are in rock-salt order, whose gap may be far from a random alloy's. The layers share an AO plane at one interface and a BO₂ plane at the other, and the barriers are the mean of the two. Those planes leave no charge even where the cations' valences differ, so any electron gas is left out.", "definitions": "The barrier for electrons is the second layer's conduction edge less the first's, and that for holes is the first's valence edge less the second's. Of the four methods, the last is the result, and the only one that the check against measurements speaks of. The substrate only sets the lattice in the plane. Strain is positive under tension, against a lattice that in an alloy is interpolated linearly between calculated ones.", "barriers_from_the_first_layer_into_the_second_eV": {"r²SCAN": {"electrons": 0.327, "holes": -0.133}, "HSE06": {"electrons": 0.39, "holes": -0.291}, "dielectric-dependent hybrid": {"electrons": 0.233, "holes": -0.686}, "that hybrid with spin–orbit coupling": {"electrons": 0.21, "holes": -0.7}}, "calculated_alignment": "staggered (type II)", "layers": [{"material": "KNb₀.₂₅Sb₀.₇₅O₃", "is_an_ordered_model_of_an_alloy": true, "strains_along_the_cell_vectors_in_the_plane_percent": [0.0, 0.0], "principal_strains_in_the_plane_percent": [0.0, 0.0], "strain_along_the_growth_percent": -0.11, "mean_bonds_A": {"Nb–O": 1.988, "Sb–O": 1.985}, "mean_B_O_B_angles_degrees": {"in the plane": 179.9, "across the plane": 180.0}, "electronic_permittivity_r2scan": 4.33, "share_of_exact_exchange": 0.231, "orbitals_of_the_edges_r2scan": {"valence": {"O 2p": 1.0}, "conduction": {"O 2s": 0.186, "O 2p": 0.267, "Nb 5s": 0.024, "Nb 4d": 0.01, "Sb 5s": 0.494, "K 4s": 0.012}}, "gap_eV": {"r²SCAN": 1.656, "HSE06": 2.639, "dielectric-dependent hybrid": 3.194, "that hybrid with spin–orbit coupling": 3.201}, "structure_before_relaxing_A": {"symbols": ["O", "O", "O", "O", "O", "O", "O", "O", "O", "O", "O", "O", "Nb", "Sb", "Sb", "Sb", "K", "K", "K", "K"], "cell": [[5.618, 0.0, 0.0], [0.0, 5.618, 0.0], [0.0, 0.0, 7.945]], "positions": [[1.26405, 1.54495, -0.198626], [4.07305, 1.26405, 0.198626], [1.54495, 4.35395, -0.198626], [4.35395, 4.07305, 0.198626], [0.280898, 0.0, 1.98625], [2.528102, 2.809, 1.98625], [1.26405, 1.54495, 4.171126], [4.07305, 1.26405, 3.773874], [1.54495, 4.35395, 4.171126], [4.35395, 4.07305, 3.773874], [-0.280898, 0.0, 5.95875], [3.089898, 2.809, 5.95875], [0.0, 0.0, 0.0], [2.809, 2.809, 0.0], [0.0, 0.0, 3.9725], [2.809, 2.809, 3.9725], [2.809, 0.0, 1.98625], [0.0, 2.809, 1.98625], [2.809, 0.0, 5.95875], [0.0, 2.809, 5.95875]]}, "structure_after_relaxing_A": {"symbols": ["O", "O", "O", "O", "O", "O", "O", "O", "O", "O", "O", "O", "Nb", "Sb", "Sb", "Sb", "K", "K", "K", "K"], "cell": [[5.618, 0.0, 0.0], [0.0, 5.618, 0.0], [-1.2e-05, -1e-06, 7.935892]], "positions": [[1.405523, 1.405487, 7.935468], [4.212516, 1.405538, 0.000509], [1.405472, 4.212461, 7.935383], [4.212465, 4.212512, 0.000424], [0.000652, -6.4e-05, 1.9891], [2.808077, 2.8091, 1.98828], [1.404387, 1.406469, 3.968524], [4.211529, 1.404394, 3.96723], [1.406459, 4.213605, 3.968663], [4.213601, 4.21153, 3.967368], [5.617336, 6.3e-05, 5.946793], [2.809911, 2.808899, 5.947612], [0.0, -0.0, -0.0], [2.809, 2.809, -0.0], [-6e-06, -0.0, 3.967946], [2.808994, 2.809, 3.967946], [2.808973, 1.2e-05, 1.991349], [-4.9e-05, 2.809005, 1.991348], [2.809015, -1.3e-05, 5.944544], [3.7e-05, 2.808994, 5.944545]]}}, {"material": "K₀.₅Ag₀.₅NbO₃", "is_an_ordered_model_of_an_alloy": true, "strains_along_the_cell_vectors_in_the_plane_percent": [0.27, 0.27], "principal_strains_in_the_plane_percent": [0.27, 0.27], "strain_along_the_growth_percent": 0.48, "mean_bonds_A": {"Nb–O": 1.988}, "mean_B_O_B_angles_degrees": {"in the plane": 179.8, "across the plane": 179.8}, "electronic_permittivity_r2scan": 6.2, "share_of_exact_exchange": 0.161, "orbitals_of_the_edges_r2scan": {"valence": {"O 2p": 0.833, "Ag 4d": 0.165}, "conduction": {"Nb 4d": 1.0}}, "gap_eV": {"r²SCAN": 1.85, "HSE06": 2.738, "dielectric-dependent hybrid": 2.741, "that hybrid with spin–orbit coupling": 2.712}, "structure_before_relaxing_A": {"symbols": ["O", "O", "O", "O", "O", "O", "O", "O", "O", "O", "O", "O", "Nb", "Nb", "Nb", "Nb", "K", "Ag", "K", "Ag"], "cell": [[5.618, 0.0, 0.0], [0.0, 5.618, 0.0], [0.0, 0.0, 7.911299]], "positions": [[1.26405, 1.54495, -0.197778], [4.07305, 1.26405, 0.197778], [1.54495, 4.35395, -0.197778], [4.35395, 4.07305, 0.197778], [0.280906, 0.0, 1.977825], [2.528094, 2.809, 1.977825], [1.26405, 1.54495, 4.153428], [4.07305, 1.26405, 3.757871], [1.54495, 4.35395, 4.153428], [4.35395, 4.07305, 3.757871], [-0.280906, 0.0, 5.933474], [3.089906, 2.809, 5.933474], [0.0, 0.0, 0.0], [2.809, 2.809, 0.0], [0.0, 0.0, 3.95565], [2.809, 2.809, 3.95565], [2.809, 0.0, 1.977825], [0.0, 2.809, 1.977825], [2.809, 0.0, 5.933474], [0.0, 2.809, 5.933474]]}, "structure_after_relaxing_A": {"symbols": ["O", "O", "O", "O", "O", "O", "O", "O", "O", "O", "O", "O", "Nb", "Nb", "Nb", "Nb", "K", "Ag", "K", "Ag"], "cell": [[5.618, 0.0, 0.0], [0.0, 5.618, 0.0], [0.0, 0.0, 7.961766]], "positions": [[1.406726, 1.402252, 7.961609], [4.215586, 1.406566, -0.003602], [1.402414, 4.211434, 7.965368], [4.211274, 4.215748, 0.000157], [-0.001826, 0.003084, 1.990441], [2.811834, 2.806698, 1.990441], [1.406726, 1.402252, 3.98104], [4.215586, 1.406566, 3.984485], [1.402414, 4.211434, 3.97728], [4.211274, 4.215748, 3.980726], [5.619826, -0.003084, 5.971324], [2.806166, 2.811302, 5.971324], [-0.0, 0.0, -0.0], [2.809, 2.809, -0.0], [-0.0, 0.0, 3.980883], [2.809, 2.809, 3.980883], [2.80893, 8.7e-05, 1.990441], [-0.000154, 2.80989, 1.990441], [2.80907, -8.7e-05, 5.971324], [0.000154, 2.80811, 5.971324]]}}], "superlattice": {"thicknesses_A": {"K₀.₅Ag₀.₅NbO₃": 21.9, "KNb₀.₂₅Sb₀.₇₅O₃": 25.8}, "atoms_held": [1, 3, 6, 8, 11, 14, 17, 20, 23, 26, 29, 31, 34, 36, 39, 42, 45, 48, 51, 53, 56, 59, 63, 66, 70, 73, 76, 79, 82, 85, 89, 92, 95, 98, 102, 105, 108, 111, 115, 118], "structure_before_relaxing_A": {"symbols": ["O", "O", "O", "O", "O", "O", "O", "O", "O", "O", "O", "O", "O", "O", "O", "O", "O", "O", "O", "O", "O", "O", "O", "O", "O", "O", "O", "O", "O", "O", "O", "O", "O", "Nb", "Nb", "Nb", "Nb", "Nb", "Nb", "Nb", "Nb", "Nb", "Nb", "Nb", "K", "K", "K", "Ag", "Ag", "Ag", "K", "K", "Ag", "Ag", "Ag", "O", "O", "O", "O", "O", "O", "O", "O", "O", "O", "O", "O", "O", "O", "O", "O", "O", "O", "O", "O", "O", "O", "O", "O", "O", "O", "O", "O", "O", "O", "O", "O", "O", "O", "O", "O", "O", "O", "O", "Nb", "Nb", "Nb", "Sb", "Sb", "Sb", "Sb", "Sb", "Sb", "Sb", "Sb", "Sb", "Sb", "K", "K", "K", "K", "K", "K", "K", "K", "K", "K", "K", "K", "K"], "cell": [[5.618, 0.0, 0.0], [0.0, 5.618, 0.0], [-3.9e-05, -3e-06, 47.686505]], "positions": [[1.406687, 1.402249, 47.686349], [1.406726, 1.402252, 7.961609], [1.406726, 1.402252, 15.923375], [4.215586, 1.406566, 7.958164], [4.215586, 1.406566, 15.91993], [1.402414, 4.211434, 0.003602], [1.402414, 4.211434, 7.965368], [1.402414, 4.211434, 15.927134], [4.211274, 4.215748, 7.961923], [4.211274, 4.215748, 15.923689], [5.616174, 0.003084, 1.990441], [5.616174, 0.003084, 9.952207], [5.616174, 0.003084, 17.913973], [2.811834, 2.806698, 1.990441], [2.811834, 2.806698, 9.952207], [2.811834, 2.806698, 17.913973], [1.406726, 1.402252, 3.98104], [1.406726, 1.402252, 11.942806], [1.406726, 1.402252, 19.904572], [4.215586, 1.406566, 3.984485], [4.215586, 1.406566, 11.946251], [4.215586, 1.406566, 19.908017], [1.402414, 4.211434, 3.97728], [1.402414, 4.211434, 11.939046], [1.402414, 4.211434, 19.900812], [4.211274, 4.215748, 3.980726], [4.211274, 4.215748, 11.942492], [4.211274, 4.215748, 19.904258], [0.001826, 5.614916, 5.971324], [0.001826, 5.614916, 13.93309], [2.806166, 2.811302, 5.971324], [2.806166, 2.811302, 13.93309], [2.806166, 2.811302, 21.894856], [0.0, 0.0, 0.0], [0.0, 0.0, 7.961766], [0.0, 0.0, 15.923532], [2.809, 2.809, 7.961766], [2.809, 2.809, 15.923532], [0.0, 0.0, 3.980883], [0.0, 0.0, 11.942649], [0.0, 0.0, 19.904415], [2.809, 2.809, 3.980883], [2.809, 2.809, 11.942649], [2.809, 2.809, 19.904415], [2.80893, 8.7e-05, 1.990441], [2.80893, 8.7e-05, 9.952207], [2.80893, 8.7e-05, 17.913973], [5.617846, 2.80989, 1.990441], [5.617846, 2.80989, 9.952207], [5.617846, 2.80989, 17.913973], [2.80907, 5.617913, 5.971324], [2.80907, 5.617913, 13.93309], [0.000154, 2.80811, 5.971324], [0.000154, 2.80811, 13.93309], [0.000154, 2.80811, 21.894856], [1.405532, 1.405488, 23.878405], [1.40552, 1.405487, 31.814297], [1.405508, 1.405486, 39.750189], [4.212513, 1.405538, 23.879338], [4.212501, 1.405537, 31.81523], [4.212489, 1.405536, 39.751122], [4.212516, 1.405538, 0.000509], [1.405481, 4.212462, 23.87832], [1.405469, 4.212461, 31.814212], [1.405457, 4.21246, 39.750104], [4.212462, 4.212512, 23.879253], [4.21245, 4.212511, 31.815145], [4.212438, 4.21251, 39.751037], [4.212465, 4.212512, 0.000424], [0.000649, 5.617936, 25.867929], [0.000637, 5.617935, 33.803821], [0.000625, 5.617934, 41.739713], [2.808074, 2.8091, 25.867109], [2.808062, 2.809099, 33.803001], [2.80805, 2.809098, 41.738893], [1.404384, 1.406469, 27.847353], [1.404372, 1.406468, 35.783245], [1.40436, 1.406467, 43.719137], [4.211526, 1.404394, 27.846059], [4.211514, 1.404393, 35.781951], [4.211502, 1.404392, 43.717843], [1.406456, 4.213605, 27.847492], [1.406444, 4.213604, 35.783384], [1.406432, 4.213603, 43.719276], [4.213598, 4.21153, 27.846197], [4.213586, 4.211529, 35.782089], [4.213574, 4.211528, 43.717981], [5.617345, 6.4e-05, 21.88973], [5.617333, 6.3e-05, 29.825622], [5.617321, 6.2e-05, 37.761514], [5.617309, 6.1e-05, 45.697406], [2.809908, 2.808899, 29.826441], [2.809896, 2.808898, 37.762333], [2.809884, 2.808897, 45.698225], [-3e-06, -0.0, 23.878829], [-1.5e-05, -1e-06, 31.814721], [-2.7e-05, -2e-06, 39.750613], [2.808997, 2.809, 23.878829], [2.808985, 2.808999, 31.814721], [2.808973, 2.808998, 39.750613], [2.809, 2.809, -0.0], [-9e-06, -0.0, 27.846775], [-2.1e-05, -1e-06, 35.782667], [-3.3e-05, -2e-06, 43.718559], [2.808991, 2.809, 27.846775], [2.808979, 2.808999, 35.782667], [2.808967, 2.808998, 43.718559], [2.80897, 1.2e-05, 25.870178], [2.808958, 1.1e-05, 33.80607], [2.808946, 1e-05, 41.741962], [5.617948, 2.809005, 25.870177], [5.617936, 2.809004, 33.806069], [5.617924, 2.809003, 41.741961], [2.809024, 5.617988, 21.887481], [2.809012, 5.617987, 29.823373], [2.809, 5.617986, 37.759265], [2.808988, 5.617985, 45.695157], [3.4e-05, 2.808994, 29.823374], [2.2e-05, 2.808993, 37.759266], [1e-05, 2.808992, 45.695158]]}, "structure_after_relaxing_A": {"symbols": ["O", "O", "O", "O", "O", "O", "O", "O", "O", "O", "O", "O", "O", "O", "O", "O", "O", "O", "O", "O", "O", "O", "O", "O", "O", "O", "O", "O", "O", "O", "O", "O", "O", "Nb", "Nb", "Nb", "Nb", "Nb", "Nb", "Nb", "Nb", "Nb", "Nb", "Nb", "K", "K", "K", "Ag", "Ag", "Ag", "K", "K", "Ag", "Ag", "Ag", "O", "O", "O", "O", "O", "O", "O", "O", "O", "O", "O", "O", "O", "O", "O", "O", "O", "O", "O", "O", "O", "O", "O", "O", "O", "O", "O", "O", "O", "O", "O", "O", "O", "O", "O", "O", "O", "O", "O", "Nb", "Nb", "Nb", "Sb", "Sb", "Sb", "Sb", "Sb", "Sb", "Sb", "Sb", "Sb", "Sb", "K", "K", "K", "K", "K", "K", "K", "K", "K", "K", "K", "K", "K"], "cell": [[5.618, 0.0, 0.0], [0.0, 5.618, 0.0], [-3.9e-05, -3e-06, 47.686505]], "positions": [[1.40314, 1.40616, 47.705685], [1.406726, 1.402252, 7.961609], [1.406471, 1.403962, 15.923794], [4.215586, 1.406566, 7.958164], [4.213755, 1.406184, 15.921112], [1.402881, 4.211541, 0.020225], [1.402414, 4.211434, 7.965368], [1.404345, 4.211649, 15.92657], [4.211274, 4.215748, 7.961923], [4.211585, 4.213739, 15.92394], [5.61683, 0.001122, 1.993879], [5.616174, 0.003084, 9.952207], [5.616849, 0.00158, 17.909259], [2.809594, 2.808176, 1.989531], [2.811834, 2.806698, 9.952207], [2.810838, 2.80773, 17.922548], [1.404789, 1.402582, 3.987481], [1.406726, 1.402252, 11.942806], [1.405587, 1.402184, 19.897263], [4.21444, 1.404633, 3.989291], [4.215586, 1.406566, 11.946251], [4.214976, 1.404187, 19.898746], [1.402918, 4.213636, 3.985469], [1.402414, 4.211434, 11.939046], [1.403437, 4.213345, 19.895724], [4.212314, 4.215559, 3.987151], [4.211274, 4.215748, 11.942492], [4.213069, 4.215374, 19.897375], [0.001466, 5.615531, 5.975258], [0.001826, 5.614916, 13.93309], [2.806677, 2.810769, 5.963184], [2.806166, 2.811302, 13.93309], [2.808091, 2.809483, 21.894507], [-0.000717, 0.000362, 0.013824], [0.0, 0.0, 7.961766], [9.2e-05, -0.000251, 15.924528], [2.809, 2.809, 7.961766], [2.808931, 2.808999, 15.924618], [-0.000335, -6.5e-05, 3.983239], [0.0, 0.0, 11.942649], [0.000325, -0.000298, 19.901933], [2.808484, 2.809125, 3.977787], [2.809, 2.809, 11.942649], [2.809413, 2.808652, 19.906971], [2.808396, -5e-06, 1.99995], [2.80893, 8.7e-05, 9.952207], [2.809186, -0.000222, 17.913274], [5.617609, 2.8096, 2.0137], [5.617846, 2.80989, 9.952207], [5.618053, 2.80896, 17.913123], [2.808687, 5.617983, 5.971877], [2.80907, 5.617913, 13.93309], [-0.000129, 2.808908, 5.971971], [0.000154, 2.80811, 13.93309], [0.000551, 2.808328, 21.870507], [1.404455, 1.405954, 23.863908], [1.40552, 1.405487, 31.814297], [1.405073, 1.405493, 39.752191], [4.214712, 1.406195, 23.862988], [4.212501, 1.405537, 31.81523], [4.21238, 1.405395, 39.752564], [4.213019, 1.405899, 0.018443], [1.404448, 4.211747, 23.864541], [1.405469, 4.212461, 31.814212], [1.405148, 4.212714, 39.752138], [4.214625, 4.211602, 23.863714], [4.21245, 4.212511, 31.815145], [4.212446, 4.212673, 39.752497], [4.213108, 4.211999, 0.019127], [9e-05, 5.618121, 25.869256], [0.000637, 5.617935, 33.803821], [-0.000383, 5.618072, 41.744228], [2.809686, 2.808569, 25.859852], [2.808062, 2.809099, 33.803001], [2.80863, 2.809166, 41.741461], [1.406431, 1.406438, 27.843652], [1.404372, 1.406468, 35.783245], [1.406929, 1.405343, 43.724308], [4.211605, 1.405872, 27.843686], [4.211514, 1.404393, 35.781951], [4.212126, 1.407582, 43.724811], [1.407009, 4.211931, 27.843451], [1.406444, 4.213604, 35.783384], [1.404638, 4.210703, 43.724434], [4.212206, 4.21129, 27.843442], [4.213586, 4.211529, 35.782089], [4.209814, 4.21302, 43.724742], [5.619022, -0.000847, 21.889917], [5.617861, -9.1e-05, 29.823337], [5.617321, 6.2e-05, 37.761514], [5.617742, -6.5e-05, 45.699665], [2.809442, 2.808968, 29.826134], [2.809896, 2.808898, 37.762333], [2.807782, 2.809375, 45.709134], [0.000674, -0.000289, 23.869779], [-1.5e-05, -1e-06, 31.814721], [-0.000303, 6.8e-05, 39.75254], [2.809589, 2.808813, 23.873028], [2.808985, 2.808999, 31.814721], [2.808811, 2.809069, 39.752508], [2.808299, 2.809149, 0.010238], [0.000252, -9.8e-05, 27.844092], [-2.1e-05, -1e-06, 35.782667], [-0.000546, 0.000161, 43.724429], [2.809348, 2.808856, 27.845507], [2.808979, 2.808999, 35.782667], [2.808384, 2.809166, 43.722948], [2.809605, -0.000176, 25.867172], [2.808958, 1.1e-05, 33.80607], [2.808579, 0.000103, 41.746189], [5.618408, 2.808734, 25.860099], [5.617936, 2.809004, 33.806069], [5.61755, 2.809164, 41.74658], [2.809526, 5.617697, 21.884142], [2.809155, 5.617932, 29.821675], [2.809, 5.617986, 37.759265], [2.808122, 5.618083, 45.701951], [0.000169, 2.808936, 29.821284], [2.2e-05, 2.808993, 37.759266], [-0.000673, 2.809306, 45.708956]]}}, "run_times": ["r²SCAN relaxation of a strained layer in the DFT code, 4 runs (20 atoms): 37 to 75 s each on 16 vCPUs (AMD EPYC, Intel Xeon).", "r²SCAN bands and permittivity of a strained layer in the DFT code, 2 runs (20 atoms): 141 to 166 s each on 16 vCPUs (AMD EPYC, Intel Xeon).", "r²SCAN, HSE06, dielectric-dependent hybrid and spin–orbit levels of a strained layer in the DFT code, 2 runs (20 atoms): 147 to 232 s each on 16 vCPUs (AMD EPYC, Intel Xeon).", "r²SCAN relaxation of the superlattice (120 atoms): 213 s on 16 vCPUs (Intel Xeon)."]}